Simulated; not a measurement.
{"formula": "GeAsS", "space_group": "Pnna", "property": "lattice thermal conductivity", "of": {"temperature_K": 600}, "method": {"name": "the phonons' Boltzmann equation with three-phonon, four-phonon and isotope scattering, and wave-like tunnelling between branches, on forces from r²SCAN+rVV10", "program": "The DFT code, phono3py 4.13 and FourPhonon 1.3, with our own scripts for the force constants", "known_error": "In our test of r²SCAN+rVV10 near 300 K on 14 crystals of layers or chains, and none of molecules, it was typically a factor of 1.4 from the measured value, and mostly too high."}, "notes": ["The crystal is taken as perfectly ordered, and any mixing of its elements on one kind of site, as in a solid solution, would usually lower the conductivity, and greatly if their masses differ widely.", "The conductivity is a mean over directions, for the perfect lattice as it is at 0 K, whether or not that survives to this temperature.", "The force constants were fitted to the forces in 58 randomly displaced supercells, with Born charges found by perturbation theory with r²SCAN.", "Across weak bonds the value is the least sure: in three layered crystals, other random supercells moved it by 11 to 24%, and the ratio of the best direction to the worst by up to 37%.", "The strongest bonds set the cubic forces' share, which says little of a loosely held atom.", "The carriers' medians are weighted by the heat that each mode carries, and that of the free path needn't be the product of the other two. These medians follow whichever modes still carry the heat, so more scattering can raise them.", "The carriers' speed along a direction is only its part that way, and the figures that name no direction are of the mean.", "Branches are counted from the lowest at each wavevector.", "The phonons' mesh has 275 wavevectors, and a listed mode's share of the heat is that of all its equivalent wavevectors together. The modes nearest Γ also stand for the longer waves that the mesh misses, so their shares, and those of the lowest frequencies, depend on the mesh. The four-phonon rates are sampled at random, so the lifetime and share of a mode that is scattered mostly that way can be far off.", "Tunnelling between branches is in the conductivity, and is left out of the shares of the heat and of the medians.", "The grains' walls are taken to scatter every phonon. The values by axis within one grain have the bulk crystal's tunnelling.", "An element's sites are numbered in the order in which the structure lists them.", "Wavevectors q are in the reciprocal axes of the conventional cell.", "The remaining notes are on the crystal's structure and ground state.", "The gap in r²SCAN+rVV10 is typically 20 to 30% too narrow, by our tests."], "values": {"conductivity_W_per_m_K": 2.5, "conductivity_by_axis_W_per_m_K": {"a": 3.4, "b": 3.6, "c": 0.51}, "isotopically_pure_conductivity_W_per_m_K": 2.5, "conductivity_in_100_nm_grains_W_per_m_K": 1.7, "conductivity_by_axis_within_one_100_nm_grain_W_per_m_K": {"a": 2.3, "b": 2.4, "c": 0.34}, "frequency_below_which_heat_is_carried_in_100_nm_grains_cm-1": {"50%": 46, "90%": 105}, "percent_of_heat_by_the_lowest_three_branches_in_100_nm_grains": 42, "lattice_thermal_diffusivity_mm2_per_s": 1.5, "isochoric_heat_capacity_MJ_per_m3_K": 1.67, "heat_carriers": {"median_free_path_nm": 33, "median_speed_km_per_s": 2.1, "median_lifetime_ps": 17, "percent_of_heat_capacity_that_carries_half_the_heat": 0.86}, "heat_carriers_along_the_best_direction": {"median_speed_km_per_s": 2.0, "median_lifetime_ps": 14, "percent_of_heat_capacity_that_carries_half_the_heat": 0.5}, "heat_carriers_along_the_worst_direction": {"median_speed_km_per_s": 1.3, "median_lifetime_ps": 31, "percent_of_heat_capacity_that_carries_half_the_heat": 0.12}, "frequency_below_which_heat_is_carried_cm-1": {"50%": 36, "90%": 85}, "percent_of_heat_by_frequency_cm-1": {"0 to 20": 9, "20 to 40": 48, "40 to 60": 24, "60 to 80": 7, "80 to 100": 4, "100 to 120": 2, "120 to 140": 1, "over 140": 5}, "percent_of_heat_by_branch": {"1": 10, "2": 23, "3": 23, "4": 5, "5": 4, "6": 6, "7 to 72": 27}, "modes_that_carry_the_most_heat": [{"branch": 3, "at": "q = (1/11, 0, 0)", "equivalent_wavevectors": 2, "frequency_cm-1": 26, "speed_km_per_s": 4.1, "lifetime_ps": 65, "percent_of_heat": 4.5}, {"branch": 3, "at": "q = (0, 1/5, 0)", "equivalent_wavevectors": 2, "frequency_cm-1": 28, "speed_km_per_s": 4.1, "lifetime_ps": 57, "percent_of_heat": 4.3}, {"branch": 3, "at": "q = (0, 1/5, 1/5)", "equivalent_wavevectors": 4, "frequency_cm-1": 30, "speed_km_per_s": 3.7, "lifetime_ps": 36, "percent_of_heat": 3.6}, {"branch": 3, "at": "q = (1/11, 0, 1/5)", "equivalent_wavevectors": 4, "frequency_cm-1": 28, "speed_km_per_s": 3.5, "lifetime_ps": 34, "percent_of_heat": 2.9}, {"branch": 2, "at": "q = (1/11, 1/5, 0)", "equivalent_wavevectors": 4, "frequency_cm-1": 19, "speed_km_per_s": 2.1, "lifetime_ps": 84, "percent_of_heat": 2.8}, {"branch": 2, "at": "q = (1/11, 0, 1/5)", "equivalent_wavevectors": 4, "frequency_cm-1": 22, "speed_km_per_s": 3.0, "lifetime_ps": 39, "percent_of_heat": 2.4}, {"branch": 2, "at": "q = (1/11, 0, 0)", "equivalent_wavevectors": 2, "frequency_cm-1": 21, "speed_km_per_s": 3.2, "lifetime_ps": 56, "percent_of_heat": 2.3}, {"branch": 2, "at": "q = (0, 1/5, 0)", "equivalent_wavevectors": 2, "frequency_cm-1": 23, "speed_km_per_s": 3.3, "lifetime_ps": 46, "percent_of_heat": 2.3}], "heat_capacity_weighted_anharmonic_linewidth_percent_of_frequency": 2.2, "that_linewidth_without_four_phonon_scattering_percent": 1.1, "cubic_forces_at_classical_thermal_displacements_percent_of_harmonic": 21, "four_phonon_percent_of_heat_carrying_phonons_scattering": 18, "tunnelling_percent_of_conductivity": 5}, "structure": {"cell": {"a": 4.981, "b": 10.004, "c": 11.635}, "sites": [["Ge", "4c", 0.25, 0, 0.2373], ["Ge", "4d", 0.6909, 0.25, 0.25], ["As", "8e", 0.0814, 0.5897, 0.8751], ["S", "8e", 0.0743, 0.651, 0.3811]], "relaxed_in": "r²SCAN+rVV10", "starting_structure": "a guess, made by putting other elements into another crystal's structure, and relaxing or resizing it with learned potentials"}, "ground_state": {"method": "r²SCAN+rVV10", "program": "dft", "energy_above_hull_meV_per_atom": 0, "magnetic_order": "none"}, "notes_on_the_results": {"notes": ["The conductivity would be 24% higher without four-phonon scattering, and 2% lower in the relaxation-time approximation.", "Our own correction for the longest sound waves, which phono3py's mesh samples poorly, gives 13% of the conductivity.", "Tunnelling isn't calculated again for the mean values without four-phonon scattering, with one isotope of each element and in grains, but is held at 0.13 W/(m K).", "By the fitted force constants, the lowest optical mode at Γ is 30 cm⁻¹, moving the atoms mostly along b, with 45% of its kinetic energy on Ge (24% on Ge2 and 21% on Ge1), 31% on As and 24% on S; and the lowest mode of the waves that double the cell, at q = (0, 0, 1/2), is 18 cm⁻¹, with 42% of its kinetic energy on Ge (21% on Ge2 and 21% on Ge1), 40% on As and 18% on S. Under 40 cm⁻¹ the fit can be off by tens of cm⁻¹, and can hide a weak instability.", "A separate calculation of its harmonic spectrum, by frozen waves, found no imaginary mode at its own wavevectors."]}, "run_times": {"this_property": ["Drawing of randomly displaced supercells: 2 s on 4 vCPUs (Intel Xeon).", "r²SCAN+rVV10 single point, 62 runs: from 23 s (96 atoms, 4 k-points) to 2.2 min (120 atoms, 12 k-points) on 16 vCPUs, summing to 39 min.", "r²SCAN DFPT permittivity and Born charges with their ground state (24 atoms, 36 k-points, further k-points of its own for the field's response): 81 s on 16 vCPUs (AMD EPYC).", "phono3py and FourPhonon, phonon Boltzmann transport with three-phonon scattering and randomly sampled four-phonon processes, after a fit of force constants to given forces (24 atoms, 275 three-phonon q-points): 4.0 min on 16 vCPUs (Intel Xeon).", "Together these used 12 vCPU-hours."]}}